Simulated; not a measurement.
{"formula": "CoNiCuAl", "space_group": "F-43m", "property": "orbital make-up of the electronic states", "method": {"name": "r²SCAN, with Löwdin's projections of the states", "program": "our DFT code", "known_error": "In our tests on 61 crystals, our DFT code and VASP agreed within 0.05 eV on a centre and 1 point on a share nine times in ten, but another choice of orbitals often changes a share by 10 to 60% of itself, and typically moves a centre by 0.1 eV, or by 0.3 for an early metal's d and 0.7 for a metal's p."}, "notes": ["Our DFT code projects the states on free atoms' orbitals, made orthogonal by Löwdin's method, and our own script averages over energy, so counts and shares are approximate.", "A shell's centre is the mean energy of the middle 80% of its filled states, over all its element's atoms, and its marks are the means around their 10% and 90% points. Its count includes its share of the bonds, so a formally empty shell has one too.", "Energies are from the Fermi level, and states are counted down to −12 eV, or −17 for Al 3p. A shell may have gaps between its marks, so its centre is a mean and needn't be a level. Weight in a distant band can pull a mark far out, and the centre too.", "Densities of states are of both spins, and are converged to about 5%, except beside narrow peaks and in dips. Those at the Fermi level are averaged over about 0.1 eV, so beside a steep edge they take in its tail.", "The rest of the states lies in shells that aren't named, such as most elements' outer s, or in no orbital, as between the atoms. Most metals' empty p shells aren't projected on, so their neighbours' counts and shares take in part of that weight.", "The remaining notes are on the crystal's structure and ground state.", "r²SCAN puts the magnetic metals Cr, Fe and Co too low in energy beside many of their compounds, so one that has been made can seem unstable, most of all where that element is among its competing phases.", "r²SCAN can give a metal moments that are too large, or that the real one lacks, and can choose the wrong order."], "structure": {"cell": {"a": 5.683}, "sites": [["Co", "4a", 0, 0, 0], ["Ni", "4b", 0.5, 0.5, 0.5], ["Cu", "4c", 0.25, 0.25, 0.25], ["Al", "4d", 0.75, 0.75, 0.75]], "relaxed_in": "r²SCAN", "starting_structure": "a calculated one from the Alexandria database"}, "values": {"filled_shells": {"Co 3d": {"electrons_per_atom": 7.9, "centre_eV": -2.28, "lower_mark_eV": -4.3, "upper_mark_eV": -0.8}, "Ni 3d": {"electrons_per_atom": 9.0, "centre_eV": -1.98, "lower_mark_eV": -3.9, "upper_mark_eV": -0.9}, "Cu 3d": {"electrons_per_atom": 9.7, "centre_eV": -3.22, "lower_mark_eV": -4.5, "upper_mark_eV": -1.4}, "Al 3p": {"electrons_per_atom": 2.7, "centre_eV": -3.95, "lower_mark_eV": -7.1, "upper_mark_eV": -1.1}}, "states_at_the_fermi_level_per_eV_per_atom": 0.39, "mean_states_per_eV_per_atom_in_ranges_from_the_fermi_level": {"−1.5 to 0 eV": 1.16, "−0.3 to 0 eV": 0.41, "0 to 0.3 eV": 0.4, "0 to 1.5 eV": 0.44}, "shares_at_the_fermi_level_percent": {"Co 3d": 37, "Ni 3d": 23, "Al 3p": 15, "Cu 3d": 10, "the rest": 15}, "states_at_the_fermi_level_per_eV_per_atom_of_its_element": {"Co 3d": 0.57, "Ni 3d": 0.36, "Cu 3d": 0.16, "Al 3p": 0.24}}, "ground_state": {"method": "r²SCAN", "program": "our DFT code", "energy_above_hull_meV_per_atom": 108, "magnetic_order": "antiferromagnetic"}, "notes_on_the_results": {"notes": ["Within 1.5 eV of the Fermi level the density of states, per eV and atom and averaged over about 0.1 eV, is highest (2.83) at the lower end of that range. Within 1.5 eV of the Fermi level it is lowest (0.28) at the upper end of that range."]}, "run_times": {"this_property": ["Our DFT code, r²SCAN single point with density of states (8 atoms, 10×10×10 k-mesh, 19×19×19 k-mesh for the density of states, spin-polarised): 37 s on 16 vCPUs (AMD EPYC)."]}}